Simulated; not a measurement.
{"formula": "Ra2Mn(OH)6", "space_group": "P2_1/c", "property": "relaxed structure and formation energy", "method": {"name": "r²SCAN+U (U = 1.7 eV on Mn)", "program": "dft", "known_error": "On oxides and halides with a U in our tests, it missed measured formation enthalpies by 0.03 eV per atom and volumes by 1% on average."}, "notes": ["DFT took every step of the relaxation. No distortion of lower symmetry was looked for, except any that an order of spins or orbitals brings, so the crystal may be unstable against one.", "The values with spin–orbit coupling rest on a further run, with no atom moved and the spins started along c. All the others leave it out.", "The hull is built from a list of measured and predicted phases of these elements, in the same method. Most of those were relaxed by a learned potential and then loosely by DFT, which in a few left the potential's cell as it was.", "The energies of the metals with a U, and of O₂, F₂ and Cl₂, each have a shift that is fitted to measured formation enthalpies.", "The formation energy leaves out zero-point energy, which matters with so much hydrogen.", "A label such as O1 counts that element's sites, in the structure's order.", "The formation energy is relative to bcc Ra, Mn's fitted energy, O₂'s fitted energy and H₂ molecules.", "Our list of phases has no other structure of this formula, so none was compared.", "Nearly all the compounds of Ra from which the hull is built are copies of like elements' compounds, so a missing competing phase is likelier than usual.", "Radium has no stable isotope, so this crystal is radioactive.", "In our tests on oxides of divalent Mn or Ni, the gap in r²SCAN with a U was mostly too narrow, by up to 1.8 eV.", "r²SCAN+U can choose the wrong magnetic order, or give one to a crystal that really has none."], "values": {"formation_energy_eV_per_atom": -1.795, "energy_above_hull_meV_per_atom": 0, "band_gap_eV": 2.72, "gap_is_direct": false, "least_direct_gap_eV": 2.73, "density_g_per_cm3": 5.83, "volume_Å3_per_atom": 11.57, "magnetic_order": "antiferromagnetic", "kind_of_order_is_decided_in_this_method": true, "net_moment_μB_per_formula_unit": 0.0, "formation_energy_with_spin_orbit_eV_per_atom": -1.794, "band_gap_with_spin_orbit_eV": 2.72, "dimensions_of_bonding": 3, "is_polar": false, "nearest_neighbours_Å": {"O–H": 0.97, "Mn–O": 2.14, "Ra–O": 2.78}, "neighbours": {"Ra": "9 O at 2.78 to 3.42 Å [1 more O at 3.69 Å]", "Mn": "6 O (2 at 2.14, 2 at 2.19 and 2 at 2.38 Å) [MnO₆ octahedron, uneven bonds]", "O1": "1 H at 0.97 Å, 1 Mn at 2.19 Å and 3 Ra (1 at 2.79, 1 at 2.84 and 1 at 3.42 Å)", "O2 and O3": "1 H at 0.97 Å, 1 Mn at 2.14 to 2.38 Å and 3 Ra at 2.78 to 3.06 Å", "H1 and H2": "1 O at 0.97 Å, facing 1 O at 2.26 to 2.31 Å (O–H···O 152 to 156°)", "H3": "1 O at 0.97 Å, facing 1 O at 2.17 Å (O–H···O 176°)"}, "shortest_distances_of_other_pairs_Å": {"Ra–Mn": 3.6}, "lowest_mixture_of_other_formulas": [{"formula": "Ra(OH)2·H2O", "space_group": "Pmc2_1", "share_of_atoms": 0.533, "formation_energy_eV_per_atom": -1.632, "structure_is_by_analogy": true}, {"formula": "Ra(OH)2", "space_group": "P2_1/c", "share_of_atoms": 0.333, "formation_energy_eV_per_atom": -1.928, "structure_is_by_analogy": true}, {"formula": "MnO", "space_group": "Fm-3m", "share_of_atoms": 0.133, "formation_energy_eV_per_atom": -1.97, "structure_is_from": "the Materials Project"}], "energy_above_that_mixture_meV_per_atom": -19}, "structure": {"cell": {"a": 6.156, "b": 6.434, "c": 10.659, "beta": 124.73}, "sites": [["Ra", "4e", 0.2645, 0.0533, 0.7468], ["Mn", "2a", 0, 0, 0], ["O", "4e", 0.1766, 0.0136, 0.2459], ["O", "4e", 0.2227, 0.7264, 0.0309], ["O", "4e", 0.3463, 0.2178, 0.0407], ["H", "4e", 0.2817, 0.1672, 0.4697], ["H", "4e", 0.32, 0.7158, 0.9852], ["H", "4e", 0.328, 0.5723, 0.8152]], "relaxed_in": "r²SCAN+U (U = 1.7 eV on Mn)", "before_relaxation": {"source": "a guess, made by putting other elements into another crystal's structure, with its cell estimated from like compounds, by learned potentials and a fit to DFT's volumes", "space_group": "P2_1/c", "cell": {"a": 6.172, "b": 6.342, "c": 10.49, "beta": 125.33}, "sites": [["Ra", "4e", 0.2721, 0.0636, 0.751], ["Mn", "2a", 0, 0, 0], ["O", "4e", 0.1627, 0.0149, 0.2496], ["O", "4e", 0.2232, 0.7219, 0.0421], ["O", "4e", 0.3544, 0.2136, 0.0482], ["H", "4e", 0.2754, 0.1743, 0.4709], ["H", "4e", 0.3016, 0.6997, 0.9851], ["H", "4e", 0.3179, 0.5757, 0.8115]]}}, "notes_on_the_results": {"notes": ["Through its 9 O, Ra shares faces with 2 Ra and 2 Mn, edges with 2 Ra and 1 Mn, and corners with 8 Ra and 1 Mn. Through its 6 O, Mn shares faces with 4 Ra, edges with 2 Ra, and corners with 2 Ra.", "The relaxed crystal is itself among the listed phases, one built by analogy with a form of Ba₂MnO₆H₆.", "Occupations of the d shells' natural orbitals, out of 1 for each spin, with U = 1.7 eV on Mn: Mn, majority 1.00 × 3, 0.99 × 2 and minority 0.10, 0.07, 0.03, 0.02 × 2.", "The band gap is indirect, from the zone-boundary point k = (0, 0, 0.5) to Γ. The least direct gap lies at Γ. Here k is in the reciprocal axes of the conventional cell."]}, "run_times": {"relaxation_and_ground_state": ["r²SCAN+U single point, 14 runs (spin-polarised): from 15 s (30 atoms, 24 k-points, light settings) to 93 s (30 atoms, 120 k-points) on 16 vCPUs, summing to 8.3 min.", "r²SCAN+U relaxation (30 atoms, 36 k-points, spin-polarised, 16 steps): 5.5 min on 16 vCPUs (Intel Xeon).", "r²SCAN+U single point with band energies, 3 runs (30 atoms, spin-polarised): from 15 s (24 k-points, bands at 14 k-points) to 2.8 min (120 k-points, bands at 124 k-points) on 16 vCPUs, summing to 3.9 min.", "r²SCAN+U+SOC single point with band energies (30 atoms, 24 k-points, bands at 14 k-points): 2.9 min on 16 vCPUs (Intel Xeon).", "Together these used 5.5 vCPU-hours."]}}